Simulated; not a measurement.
{"title": "Cl* + H* → HCl(g), at neighbouring atoms of two dimers in one row (Si–Cl and Si–H) on Si₀.₅Ge₀.₅(001)-2×1", "sort": "recombinative desorption", "process": "epitaxy on Si₀.₅Ge₀.₅ from the vapour, or its doping, pretreatment or contamination", "equation": "Cl* + H* → HCl(g)", "surface": "Si₀.₅Ge₀.₅(001)-2×1: rows of dimers, eight to a cell. It is clean but for the reacting site. The site is neighbouring atoms of two dimers in one row (Si and Si), of which the first bears Cl and the second H. In the equation, * marks a group on the surface.", "series": [{"series": "recombinative desorption, as the crystal changes (reaction: Cl* + H* → HCl(g); face: (001)-2×1; cover of the other sites: none; site: neighbouring atoms of two dimers in one row)", "what_changes": "the crystal", "here": "Si₀.₅Ge₀.₅, at neighbouring atoms of two dimers in one row (Si–Cl and Si–H)"}, {"series": "recombinative desorption, as the strain changes (reaction: Cl* + H* → HCl(g); crystal: Si₀.₅Ge₀.₅; face: (001)-2×1; cover of the other sites: none; at neighbouring atoms of two dimers in one row (Si–Cl and Si–H))", "what_changes": "the strain", "here": "none"}, {"series": "recombinative desorption, as the reaction changes (crystal: Si₀.₅Ge₀.₅; face: (001)-2×1; cover of the other sites: none; site: neighbouring atoms of two dimers in one row)", "what_changes": "the reaction", "here": "Cl* + H* → HCl(g), at neighbouring atoms of two dimers in one row (Si–Cl and Si–H)"}, {"series": "recombinative desorption, as the site changes (reaction: Cl* + H* → HCl(g); crystal: Si₀.₅Ge₀.₅; face: (001)-2×1; cover of the other sites: none)", "what_changes": "the site", "here": "at neighbouring atoms of two dimers in one row (Si–Cl and Si–H)"}, {"series": "recombinative desorption, as the cover of the other sites changes (reaction: Cl* + H* → HCl(g); crystal: Si₀.₅Ge₀.₅; face: (001)-2×1; at neighbouring atoms of two dimers in one row (Si–Cl and Si–H))", "what_changes": "the cover of the other sites", "here": "none"}], "method": {"slab": "The slab has 7 atomic layers, and was built at the weighted mean of the r²SCAN+rVV10 lattice constants of Si and Ge. Its atoms are in one fixed random arrangement, apart from the site's, and other arrangements would give other values. Its lowest two layers are held, as is the underside's ending of H. The top's reconstruction and cover were chosen, and weren't tested against others. For this record DFT relaxed all but the 64 held atoms of the slab's 146 (Ge₅₆Si₅₆H₃₃Cl), in a periodic cell of 15.69 by 15.69 Å at 90° (2.46 nm²) that is 25 Å high.", "dft": "Plane-wave PAW DFT in our DFT code, with a cutoff of 510 eV (around which the plane waves fade out), the single k-point (0.25, 0.25), Gaussian smearing of 0.02 eV and a dipole correction. Each gas is one molecule in a box, at the same cutoff. Structures were converged on r²SCAN+rVV10's own forces, to 0.03 eV/Å unless a doubt says otherwise, by our optimiser, in which a learned potential only chooses the next point. Each energy is then a single point with a search for lower electronic states, magnetic ones included. The values in HSE06-D3(BJ), rev-vdW-DF2 and RPBE are such single points on r²SCAN+rVV10's structures, and not those methods' own minima or saddles. RPBE has no dispersion term, so can put a state that dispersion binds, as it does a large adsorbed molecule, far too high.", "search": "Paths were searched with the potential PET-MAD (PET-MAD-S 1.6, learned from r²SCAN without spin), with D3(BJ) added. From 1 choice of reacting atoms it relaxed 109 poses with the bonds half made, tried to climb from 2 of them to saddles, and drove the bonds from 10 other starts, and found 12 paths, repeats included. 3 of the lowest paths were then tried in DFT. The record gives one that runs downhill from the gas if there is one, and otherwise the lowest, preferring those without side reactions. A lower path, or another reaction altogether, may exist.", "zero_point_terms": "They are harmonic, from the vibrations of 9 atoms at and around the reacting bonds, with all the others held. Each is for r²SCAN+rVV10's own states, and needn't suit a method whose value is between others."}, "known_errors": ["This sort of step missed our check against measurements. Against 6 measured barriers to the desorption of H₂ from Si, Ge and diamond, and of HCl and HBr from Ge, with zero-point terms added and the lowest of our mechanisms for each, r²SCAN+rVV10 was off by 0.33 eV on average (15% of their mean size), and too high in 4. On the same structures the error was 0.34 eV (15%) in HSE06-D3(BJ), 0.43 eV (19%) in rev-vdW-DF2, 0.49 eV (21%) in RPBE. Of 8 differences over 0.3 eV between those cases, r²SCAN+rVV10 had the right sign in 8, and was off by 0.63 eV (39%) on average. Most of the references rest on desorption peaks with an assumed prefactor, and are uncertain by about 15%. The largest misses, on diamond, are each for one mechanism. ", "In 94 random steps of this kind, a second search with two to four times the tries found a path more than 0.1 eV lower, or one with no barrier, in 6, where barriers averaged 1.0 eV. Six slower ones hadn't ended, and neither search can find a mechanism that wasn't among its routes.", "On our structures, mostly of non-metals, VASP's single points repeated 133 of r²SCAN+rVV10's barriers to 0.008 eV on average (1% of their mean size), and 159 reaction energies to 0.012 eV (1%). A finer k-mesh moved such values by under 0.01 eV on average (under 1%), and by 0.17 eV at most.", "Energies are electronic ones, extrapolated to no smearing, with no zero-point, thermal or entropy terms and no spin–orbit coupling. They hold for this slab and coverage, and the slab's size wasn't varied for this case."], "reacting_bonds": {"site_and_mechanism": "the two groups join and leave", "bonds_to_form": ["Cl146–H145"], "bonds_to_break": ["Si15–H145"], "bonds_free_to_break_or_stay": ["Si11–Cl146"]}, "outcome": "No saddle was found. The atoms were dragged into the product's bonding, and fell out of it when they were let go. So as far as it was followed, the step needs only the rise to the products apart. The rest of the way to the gas wasn't calculated.", "values": [{"quantity": "rise with no saddle", "definition": "The energy of the products apart less that of the surface before the step. r²SCAN+rVV10 found no saddle on the way. The other methods didn't test for one.", "eV": {"r²SCAN+rVV10": 2.68, "HSE06-D3(BJ)": 2.57, "rev-vdW-DF2": 2.41, "RPBE": 2.06}, "agreement": "The slab's 3 methods with dispersion span 0.27 eV, or 10% of r²SCAN+rVV10's value.", "zero_point_term_to_add_eV": {"r²SCAN+rVV10": -0.08}}, {"quantity": "reaction energy", "definition": "The energy of the products apart less that of the surface before the step. It's negative where the step releases energy. The surface after is the lowest of 3 relaxed forms.", "eV": {"r²SCAN+rVV10": 2.68, "HSE06-D3(BJ)": 2.57, "rev-vdW-DF2": 2.41, "RPBE": 2.06}, "agreement": "The slab's 3 methods with dispersion agree on the sign, and span 0.27 eV, or 10% of r²SCAN+rVV10's value. RPBE, without dispersion, has the same sign as r²SCAN+rVV10.", "zero_point_term_to_add_eV": {"r²SCAN+rVV10": -0.08}}], "notes": ["Some of this surface's bare mixed dimers have Si up, as a row's tilts were started alternating. ", "HSE06-D3(BJ)'s values are less sure, since the program warned of the surface before the step and the surface after the step (dispersion reference change)."], "states": {"about": "All of these are r²SCAN+rVV10's, unless a key names another method. An atom's number is its place in the cell, and a bonded neighbour is any atom within about 1.3 times the sum of the covalent radii, which at a saddle can be a mere contact. Energies count from the surface before the step, with any arriving gas far away. Stiff vibrations are the harmonic ones above 1300 cm⁻¹, of the atoms around the reacting bonds alone. Bader's charges are left out where their basins were doubtful, and on a slab with covalent bonds between like atoms, where their signs can mislead. Löwdin's are on another scale, and are too positive by the electrons that their orbitals miss, as their mean shows. A slab's gap and edges are those of the whole thin slab at its k-points, surface states and underside included, so they aren't the material's own. Those points omit Γ, so they can overstate even the slab's gap, and serve only to compare states. Where a molecule has no bound empty level, its LUMO is a state of its box. The dipole is the whole cell's, and is positive where its positive end is on top.", "in_order": [{"state": "the surface before the step", "is": "a minimum", "energy_eV": 0.0, "lengths_Å": {"Cl146–H145": 3.81, "Si15–H145": 1.49, "Si11–Cl146": 2.07}, "stiff_vibrations_per_cm": [2149], "bonded_neighbours_Å": {"Si11": "Cl146 2.07, Si27 2.36, Ge23 2.39, Ge12 2.44", "Si15": "H145 1.49, Si27 2.36, Si31 2.36, Ge16 2.53", "H145": "Si15 1.49", "Cl146": "Si11 2.07"}, "loewdin_charges_e": {"Si11": 0.42, "Si15": 0.14, "H145": -0.04, "Cl146": -0.23, "mean of all atoms": 0.03}, "gap_eV": {"r²SCAN+rVV10": 0.62, "HSE06-D3(BJ)": 0.97}, "band_edges_from_the_vacuum_eV": {"r²SCAN+rVV10": {"highest_filled": -5.29, "lowest_empty": -4.67}, "HSE06-D3(BJ)": {"highest_filled": -5.41, "lowest_empty": -4.44}}, "dipole_e_Å": -0.33}, {"state": "the path's start", "is": "a minimum", "energy_eV": 0.09, "lengths_Å": {"Cl146–H145": 3.85, "Si15–H145": 1.49, "Si11–Cl146": 2.09}}, {"state": "the path's end", "is": "no minimum, but the point to which the atoms were dragged", "energy_eV": 2.69, "lengths_Å": {"Cl146–H145": 1.28, "Si15–H145": 3.49, "Si11–Cl146": 4.18}}, {"state": "the surface after the step", "is": "a minimum", "bonded_neighbours_Å": {"Si11": "Si27 2.35, Ge23 2.37, Ge12 2.45", "Si15": "Si31 2.40, Si27 2.40, Ge16 2.40"}, "loewdin_charges_e": {"Si11": 0.26, "Si15": -0.12, "mean of all atoms": 0.03}, "gap_eV": {"r²SCAN+rVV10": 0.63, "HSE06-D3(BJ)": 0.99}, "band_edges_from_the_vacuum_eV": {"r²SCAN+rVV10": {"highest_filled": -5.24, "lowest_empty": -4.61}, "HSE06-D3(BJ)": {"highest_filled": -5.37, "lowest_empty": -4.38}}, "dipole_e_Å": -0.25}, {"state": "the leaving gas", "is": "a molecule of HCl", "lengths_Å": {"Cl146–H145": 1.28}, "stiff_vibrations_per_cm": [2972], "bonded_neighbours_Å": {"H145": "Cl146 1.28", "Cl146": "H145 1.28"}, "loewdin_charges_e": {"H145": 0.28, "Cl146": -0.19, "mean of all atoms": 0.05}, "homo_lumo_gap_eV": {"r²SCAN+rVV10": 7.77, "HSE06-D3(BJ)": 8.29}}]}, "structures": {"about": "Positions in Å of the reacting groups and the atoms that hold them, with the vacuum along +z. The slab is periodic in its plane, so two bonded atoms may be printed a cell apart. The minima and saddles are r²SCAN+rVV10's.", "the path's start": "Si11 8.71 7.94 15.20; Ge12 11.18 7.82 15.64; Si15 8.51 11.78 15.07; Ge16 10.93 11.67 14.72; Ge23 7.96 5.98 14.02; Si27 7.98 9.80 13.93; Si31 8.00 13.78 13.93; H145 8.23 11.80 16.53; Cl146 7.72 8.01 17.04", "the surface after the step": "Si11 8.87 7.88 14.74; Ge12 11.16 7.90 15.61; Si15 8.49 11.77 15.41; Ge16 10.79 11.79 14.71; Ge23 7.95 5.80 14.10; Si27 8.01 9.92 13.96; Si31 8.00 13.59 13.94"}, "run_times": ["relaxations with the learned potential PET-MAD and D3(BJ) (146 atoms): 82 s on 8 vCPUs (AMD EPYC).", "r²SCAN+rVV10 relaxation in our DFT code, with the learned potential PET-MAD choosing the steps, 8 runs (144 to 148 atoms): 103 to 1,831 s each on 16 vCPUs (AMD EPYC, Intel Xeon).", "r²SCAN+rVV10 single point in our DFT code, with a search for lower electronic states, 10 runs (144 to 146 atoms): 262 to 811 s each on 16 vCPUs (AMD EPYC, Intel Xeon).", "search for the step's paths with the learned potential PET-MAD and D3(BJ) (146 atoms): 2,207 s on 16 vCPUs (Intel Xeon).", "r²SCAN+rVV10 search for saddles and their ends in our DFT code, with the learned potential PET-MAD choosing the steps (146 atoms): 10,612 s on 16 vCPUs (AMD EPYC).", "r²SCAN+rVV10 relaxation of a molecule in our DFT code, with the learned potential PET-MAD choosing the steps (2 atoms): 24 s on 8 vCPUs (Intel Xeon).", "r²SCAN+rVV10 single point of a molecule in our DFT code, with a search for lower electronic states (2 atoms): 23 s on 8 vCPUs (Intel Xeon).", "rev-vdW-DF2 single point of a molecule in our DFT code, with a search for lower electronic states (2 atoms): 31 s on 8 vCPUs (Intel Xeon).", "RPBE single point of a molecule in our DFT code, with a search for lower electronic states (2 atoms): 9 s on 8 vCPUs (Intel Xeon).", "HSE06-D3(BJ) single point of a molecule in our DFT code, with a search for lower electronic states (2 atoms): 28 s on 8 vCPUs (Intel Xeon).", "rev-vdW-DF2 single point in our DFT code, with a search for lower electronic states, 2 runs (144 to 146 atoms): 158 to 164 s each on 16 vCPUs (AMD EPYC, Intel Xeon).", "RPBE single point in our DFT code, with a search for lower electronic states, 2 runs (144 to 146 atoms): 114 to 171 s each on 16 vCPUs (AMD EPYC).", "HSE06-D3(BJ) single point in our DFT code, with a search for lower electronic states, 2 runs (144 to 146 atoms): 26 to 27 s each on one H200.", "r²SCAN+rVV10 force constants by finite differences in our DFT code, 2 runs (144 to 146 atoms): 1,010 to 1,425 s each on 16 vCPUs (AMD EPYC, Intel Xeon).", "r²SCAN+rVV10 force constants by finite differences in our DFT code (2 atoms): 29 s on 8 vCPUs (Intel Xeon)."]}